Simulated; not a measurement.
{"film": "amorphous InGaZnO₄ (cooled at 270 K/ps)", "defect": "two H in an oxygen vacancy", "method": "Plane-wave PAW DFT in VASP 6.6.1, with the potentials In_d, Ga_d_GW, Zn, O and H, at 450 eV, in a periodic amorphous cell of about 72 metal atoms, made self-consistent at the one k-point (¼, ¼, ¼). Each run begins with a rough one in PBEsol, which in a charged cell gives a BRMIX warning, as it starts from neutral atoms. Every run is a single point at a structure that r²SCAN relaxed in our DFT code, in a cell that a learned potential had quenched. A defect's structure is a minimum from a search about one site. It needn't be the lowest there, nor its charge the stable one. The cell has one defect for about 100 O, and a uniform background cancels any charge. Its O are matched to the perfect film's by the least movement, which also names any vacant site, and a distance from the defect is from the nearest of that site and its H. r²SCAN and LAK are meta-GGAs, and HSE06 is a screened hybrid. A shift is a core electron's binding energy, as XPS sees it, less its element's mean in the perfect cell. An initial-state shift has no hole, and is that of the depth of r²SCAN's 1s level, for the metals too. A shift with the hole comes from the cost in total energy of taking an electron from one atom's O 1s, In 3d, Ga 2p or Zn 2p shell and out of the cell, while the valence electrons relax, without spin, and the atoms and the other core electrons are held. That cost less the 1s level's depth is set against its mean over eight O, or two atoms of that metal, drawn at random from the perfect cell, and the difference is added to the initial-state shift. A defect's cell is aligned with the perfect one on the levels of the half of the atoms that lie furthest from the defect. The atoms described are any hydroxyl's O, the nearest metal to any H on metal and, where electrons are trapped, the nearby metal or pair of metals whose spheres gain most s electrons in r²SCAN. Beside an H, those must also match the metals that hold the electrons in our DFT code. If that leaves no O or no metal, the most changed one is added, which is that within 4 Å whose 1s level the defect moves most, up or down. In, Ga and Zn count as bonded to O within 2.65, 2.35 and 2.5 Å, and to H within 2.45, 2.2 and 2.25, and H to O within 1.3.", "film's_making": "The film is modelled by 8 cubic, periodic and stoichiometric cells of 168 atoms, with no surface and no hydrogen of their own. A learned potential cooled each from a melt, at 270 K/ps from 1,900 to 700 K, at no pressure. r²SCAN relaxed the cells to zero pressure, though a cube keeps a shear stress of about 1 GPa, and aged them: it put a vacancy (neutral, and +2) or a proton at each O, or a hydride beside each metal atom, relaxed, undid that and relaxed again, and kept any form that was over 0.04 eV lower with no O–O or metal–metal bond. A wider search can still find lower ones. A sputtered or ALD film isn't made so, and its structure may differ.", "known_errors": "An initial-state shift can have the wrong sign beside a defect: in our first 450 or so defects, r²SCAN's hole added 0.4 to 1.0 eV at a hydroxyl, and took 0.3 to 1.0 eV from a metal with trapped electrons, 0.2 ± 0.1 from a hydride's metal and 0.1 ± 0.2 from an O beside a vacancy. Beside a charged defect that was alone, with no free carriers, the shifts would be roughly 0.2 eV higher for each positive charge and lower for each negative one, which can be 100% of them, and that isn't added. The few drawn atoms leave the zero of the shifts with a hole unsure by about 0.04 eV, or 8% of a shift of 0.5 eV. In five defects' cells, a cutoff of 600 eV or four k-points moved r²SCAN's shifts by at most 0.01 eV, or 2% of their mean size. Between gases, such shifts were within about 5% of those of PySCF with all electrons, though each metal had only two or three gases. No larger cell was tried, and no second code has repeated a film.", "lab_check": "Against hydroxyls' measured O 1s shifts in eight crystalline hydroxides and oxyhydroxides, r²SCAN's were 14% (0.16 eV) off on average, mostly too small, which passes our bar of 25%. LAK's and HSE06's were 12% off. In amorphous InGaZnO₄, ZnGa₂O₄ and ZnAl₂O₄, seven separations of O 1s from a metal's line, less the same in that metal's own oxide, were 92% (0.23 eV) off in r²SCAN, which misses that bar, though the sources themselves scatter by 0.1 to 0.3 eV. The shifts of metal–metal bonds in GaSe and InSe had the right sign and were 33% too small, but are too few for a test. No shift at a vacancy or a hydride was checked.", "series": "XPS shifts: pairs of H in oxygen vacancies in amorphous InGaZnO₄ (cooled at 270 K/ps)", "cell": {"name": "cell 2, site 133", "atoms_with_no_defect": "In24 Ga24 Zn24 O96", "side_Å": 13.05, "film's_density_g/cm³": 5.75}, "charge": "+2", "hydrogen_is": "one H on metal and a hydroxyl", "metals_about_the_vacant_site_in_the_perfect_film": "InGaZn2", "atoms_within_4_Å_of_the_defect_or_described_below,_by_their_numbers_in_this_cell,_xyz_in_Å": "the vacant site: 0.80 0.18 -0.38; H 167: 0.00 0.00 0.00; H 168: 2.80 1.60 -3.80; O 98: 3.37 1.42 -3.03; Zn 51: -0.07 1.13 1.26; Ga 46: -0.29 -0.45 -1.62; O 142: 2.32 -0.39 -1.21; O 166: 1.92 3.01 -4.63; O 148: 2.15 0.04 -5.03; Zn 53: 4.15 3.29 -3.12; In 1: 1.98 1.91 -1.39; Zn 56: 1.84 -2.05 -0.16; O 140: 0.23 1.31 -2.50; O 127: 0.06 -2.32 -0.93; O 114: 0.87 2.63 0.35; In 15: 2.38 -1.01 -3.23; In 10: 0.65 1.43 -5.45; O 85: -2.06 0.14 -1.81; O 77: -1.91 0.98 1.76; Zn 49: 5.00 -0.26 -4.78; In 18: 3.38 3.55 -6.10; O 81: 1.33 0.89 2.70; O 138: 3.07 3.84 -1.49; In 22: -3.11 1.04 -0.11; Zn 57: 4.07 -0.12 -0.30; O 118: 0.24 -1.39 -3.22; O 73: 3.66 1.78 0.16; Zn 61: 1.32 -1.09 2.84; O 137: 4.41 4.52 -4.50; O 165: 2.59 -1.96 1.66; Zn 60: -2.43 -0.99 2.26; O 156: -1.98 2.72 -1.20; O 83: 4.30 -1.70 -3.77; O 90: -2.03 -2.66 1.42; O 115: -0.67 -1.35 3.35; In 23: 2.56 2.56 1.81; O 161: 5.86 2.85 -2.14; O 93: 2.67 1.78 5.54; O 163: 5.23 2.51 -6.50; In 17: 0.27 4.35 -4.40; O 96: 6.46 0.81 -4.38; Ga 42: -1.63 1.89 -2.87; In 7: 2.41 -0.86 6.19", "atoms": [{"line": "O 1s of atom 98", "is": "a hydroxyl's O", "neighbours_(and_how_many_O_each_metal_has)": "Zn at 2.03 Å (4 O), In at 2.21 Å (6 O), In at 2.62 Å (6 O); H at 0.978 Å", "from_the_defect_Å": 0.98, "in_the_perfect_film": "Zn at 2.07 Å (5 O), In at 2.09 Å (6 O), In at 2.18 Å (6 O), Zn at 2.19 Å (5 O)", "moved_from_there_Å": 0.65, "initial-state_shift_in_r²SCAN_eV": 0.38, "of_which_the_change_from_the_perfect_film_eV": 0.83, "shift_with_the_hole_eV": {"r²SCAN": 0.81, "LAK": 0.93, "HSE06": 0.8}}, {"line": "Zn 2p of atom 51", "is": "the nearest metal to an H on metal", "neighbours": "O at 1.91, 1.99 and 2.03 Å; H at 1.69 Å; nearest metal In at 3.05 Å", "from_the_defect_Å": 1.69, "in_the_perfect_film": "O at 1.90, 1.98, 2.02 and 2.05 Å; nearest metal In at 2.98 Å", "moved_from_there_Å": 0.12, "initial-state_shift_in_r²SCAN_eV": 0.66, "of_which_the_change_from_the_perfect_film_eV": 0.33, "shift_with_the_hole_eV": {"r²SCAN": 0.31, "LAK": 0.33, "HSE06": 0.31}}], "other_atoms_within_4_Å": {"columns": "the atom (and its neighbours), its distance from the defect in Å, its initial-state shift in r²SCAN, and the change in that from the perfect film, in eV", "rows": ["Ga 46 (4 O and 1 H, was 4 O) 1.71 0.33 0.00", "O 142 (In2Zn2, was InZn2) 1.82 0.38 0.83", "O 166 (In3, was In3Zn) 1.86 -0.06 0.14", "O 148 (In3) 2.09 0.02 0.22", "Zn 53 (4 O, was 5 O) 2.27 -0.17 0.05", "In 1 (6 O) 2.33 0.40 0.18", "Zn 56 (4 O) 2.47 0.18 -0.04", "O 140 (InGa2, was In2Ga) 2.48 -0.06 -0.03", "O 127 (InGa2Zn) 2.51 0.06 -0.27", "O 114 (In3Zn) 2.56 0.40 0.17", "In 15 (6 O) 2.70 0.45 0.50", "In 10 (5 O, was 6 O) 2.71 0.29 0.28", "O 85 (InGa2Zn, was InGaZn) 2.75 0.05 -0.17", "O 77 (InGaZn2) 2.78 0.27 -0.09", "Zn 49 (3 O) 3.05 0.72 -0.09", "In 18 (5 O) 3.07 -0.01 0.01", "O 81 (InGaZn2) 3.14 0.48 0.14", "O 138 (InGaZn2) 3.23 0.06 0.18", "In 22 (6 O) 3.28 0.32 0.18", "Zn 57 (4 O, was 5 O) 3.28 0.20 0.55", "O 118 (In2Ga2) 3.30 0.27 -0.28", "O 73 (In2Zn2) 3.32 0.28 0.55", "Zn 61 (4 O) 3.32 -0.04 0.17", "O 137 (In2Zn, was In2Zn2) 3.41 -0.55 0.04", "O 165 (Zn4) 3.45 0.08 -0.36", "Zn 60 (5 O, was 4 O) 3.46 -0.31 -0.03", "O 156 (In2GaZn) 3.57 -0.15 -0.19", "O 83 (In3Zn) 3.63 0.42 0.29", "O 90 (InGaZn2) 3.64 -0.22 -0.25", "O 115 (GaZn3, was GaZn2) 3.68 0.19 0.44", "In 23 (6 O) 3.69 0.36 0.49", "O 161 (Zn4) 3.70 -0.07 0.20", "O 93 (In2Ga, was In3Ga) 3.72 0.12 0.12", "O 163 (In2Ga) 3.74 0.24 0.03", "In 17 (5 O) 3.78 0.23 -0.02", "O 96 (GaZn2) 3.80 0.21 -0.08", "Ga 42 (5 O, was 4 O) 3.81 0.09 0.17", "In 7 (5 O, was 6 O) 3.95 0.13 0.17"]}, "initial-state_shifts_in_r²SCAN_of_the_cell's_94_O_other_than_a_hydroxyl's": {"mean_change_from_the_perfect_film_of_the_22_within_4_Å_eV": 0.07, "greatest_eV": {"here": 0.93, "at_the_same_sites_in_the_perfect_film": 0.89}, "number_over_+0.8_eV": {"here": 3, "at_the_same_sites_in_the_perfect_film": 3}}, "rough_addition_to_the_shifts_beside_the_defect_if_it_were_alone,_with_no_background_or_free_carriers,_as_a_point_charge_in_the_film's_calculated_static_permittivity_eV": 0.43, "mean_seconds_for_one_hole_on_16_vCPUs,_with_the_last_two_starting_from_r²SCAN's_orbitals": {"the start in PBEsol": 210, "r²SCAN": 349, "LAK": 412, "HSE06": 2268}, "run_times": ["r²SCAN ground state, with core levels and field gradients, in VASP, 2 runs (168 to 169 atoms): 799 to 1,228 s each on 16 vCPUs (AMD EPYC).", "single points with a core hole in r²SCAN, then LAK, then HSE06, in VASP, 2 runs (169 atoms): 2,470 to 4,007 s each on 16 vCPUs (AMD EPYC, Intel Xeon).", "LAK ground state, with core levels and field gradients, in VASP (169 atoms): 811 s on 16 vCPUs (AMD EPYC).", "HSE06 ground state, with core levels and field gradients, in VASP (169 atoms): 3,422 s on 16 vCPUs (Intel Xeon)."]}